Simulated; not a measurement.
{"material": "amorphous Ti₃₀Nb₂₆Ta₂₄Bi₂₀ oxide", "nominal_atomic_percent": {"Bi": 6.35, "Nb": 8.25, "O": 68.25, "Ta": 7.62, "Ti": 9.52}, "how_its_cells_were_made": "The learned potential PET-MAD-S 1.6 cooled 6 melts of about 99 atoms (starting temperature 3600 to 4400 K) at 78 to 98 K/ps, with its pressure corrected to DFT's, to 45% of their starting temperature, and then to 300 K in a few ps. VASP, in r²SCAN+rVV10 without spin, then relaxed each glass's atoms and volume at 0 K. Springs kept the hot anions from pairing. So fast a quench leaves more disorder than a real glass has, and the composition may really crystallise or unmix.", "cell": "Number 4 of 6. One cell's values scatter about the glass's.", "atoms_in_the_cell": {"Bi": 6, "Nb": 9, "O": 69, "Ta": 7, "Ti": 10}, "structure": {"method": "A learned potential's quench, last relaxed in r²SCAN+rVV10 by our DFT code.", "cubic_cell_side_angstrom": 11.354, "positions_angstrom": {"Bi": [[1.15, 4.37, 10.38], [4.89, 4.81, 1.37], [4.18, 4.9, 8.7], [8.98, 6.63, 5.22], [8.79, 11.17, 1.87], [0.27, 9.66, 7.51]], "Nb": [[0.44, 2.91, 6.35], [4.11, 2.03, 3.96], [9.1, 1.29, 8.26], [4.9, 0.81, 7.31], [5.48, 6.85, 4.7], [8.47, 9.6, 9.69], [2.85, 8.34, 1.3], [1.6, 1.23, 8.64], [0.44, 8.22, 4.29]], "O": [[1.91, 1.43, 1.61], [1.49, 10.74, 8.87], [5.87, 3.86, 7.95], [3.4, 1.61, 8.29], [0.93, 5.16, 2.98], [3.25, 3.54, 3.47], [8.65, 10.75, 8.19], [8.5, 0.74, 3.9], [4.68, 8.45, 3.51], [1.91, 8.68, 11.16], [6.62, 1.56, 6.89], [2.44, 0.9, 4.3], [11.1, 0.82, 2.42], [0.93, 3.1, 8.29], [6.74, 7.4, 0.38], [1.57, 7.77, 2.55], [7.88, 3.54, 0.13], [3.34, 3.66, 0.42], [9.46, 9.95, 11.24], [5.49, 2.41, 10.4], [1.7, 8.13, 7.63], [6.94, 10.19, 10.46], [11.04, 2.53, 4.59], [1.33, 5.98, 0.41], [8.93, 6.45, 7.29], [3.3, 5.83, 7.04], [5.42, 11.35, 8.86], [5.73, 4.97, 10.75], [2.63, 10.18, 2.24], [6.25, 6.55, 2.95], [10.45, 8.23, 5.63], [9.56, 1.49, 0.69], [4.61, 9.3, 1.02], [9.91, 5.26, 1.18], [5.83, 5.18, 5.6], [10.53, 7.24, 3.28], [7.65, 1.45, 9.73], [9.62, 1.61, 6.5], [7.14, 7.61, 5.26], [3.72, 6.04, 4.18], [1.81, 3.89, 5.66], [10.85, 7.97, 0.74], [6.76, 0.56, 1.11], [10.68, 1.14, 9.1], [1.79, 1.76, 10.56], [2.28, 9.07, 5.05], [6.69, 9.65, 2.28], [4.11, 6.84, 1.19], [4.46, 1.61, 2.06], [10.79, 5.36, 9.49], [1.01, 1.1, 6.78], [4.36, 2.34, 5.96], [5.9, 2.74, 4.11], [4.37, 10.77, 6.27], [11.2, 3.22, 0.25], [1.36, 6.66, 5.19], [9.02, 3.25, 2.86], [8.64, 3.23, 8.51], [0.27, 10.05, 3.78], [4.48, 8.1, 5.95], [7.92, 7.87, 9.26], [4.38, 0.27, 0.07], [8.02, 3.51, 5.51], [10.47, 4.28, 6.76], [7.85, 5.24, 9.46], [10.63, 8.95, 9.24], [4.82, 11.15, 3.72], [5.19, 6.79, 8.93], [0.43, 10.92, 0.19]], "Ta": [[6.68, 6.64, 10.02], [9.5, 4.98, 8.26], [6.18, 3.33, 5.96], [5.23, 11.0, 1.84], [1.41, 0.06, 3.01], [11.34, 6.33, 1.66], [9.17, 2.31, 4.52]], "Ti": [[3.31, 1.84, 0.43], [0.16, 1.31, 0.6], [5.88, 8.06, 1.87], [11.34, 9.25, 10.95], [9.39, 3.43, 1.08], [6.1, 0.63, 10.46], [2.18, 5.06, 4.24], [4.01, 9.6, 4.82], [2.69, 7.36, 6.38], [7.05, 3.35, 9.88]]}}, "density": {"method": "The volume that VASP's r²SCAN+rVV10 gave after the learned potential's quench.", "known_error": "It was 4% from the measured density (root mean square) in 45 oxide glasses and dense films.", "g_per_cm3": 5.6}, "thermal_conductivity": {"method": "Calculated by the harmonic theory of Allen and Feldman, in r²SCAN+rVV10 without spin, by our plane-wave PAW DFT code. That relaxed the cell's atoms again at its volume, to 0.003 eV/Å, and found its force constants by perturbation theory, at 500 eV and Γ. They were interpolated to 4×4×4 wavevectors, with the long-ranged forces of the Born charges. A mode's diffusivity sums its couplings to the others by the heat flux, and we gave that sum's delta function a Gaussian's standard deviation of 1.1 meV, which is four spacings of the lower half of the modes. The modes have Bose–Einstein statistics, and the structure is frozen at every temperature. Anharmonicity, the long free paths of sound waves, any electrons' heat and a film's interfaces are left out.", "known_error": "It usually reads low, and it failed its check on films. For about 55 bulk oxide glasses at room temperature, it gave a median 0.8 of the measured value, and 0.65 to 1.1 for eight in ten. About a quarter of those were measured as diffusivities, which we multiplied by our own heat capacities. For 19 oxide and nitride films the median was 0.8 too, but that range was 0.5 to 1.6, and it predicted the changes between one laboratory's films no better than assuming none. In–Zn and In–Ga–Zn oxides read 0.45 to 0.75, and no oxide of Hf or Zr could be checked. Other temperatures are nearly unchecked, and the cold values can be much lower still, as Si₃N₄'s was at 100 K.", "cautions": ["Some of these results are doubtful; see the notes after them."], "at_300_k_w_per_m_k": 0.647, "along_x_y_and_z_at_300_k_w_per_m_k": [0.571, 0.696, 0.675], "by_temperature_w_per_m_k": {"100 K": 0.33, "150 K": 0.446, "200 K": 0.533, "250 K": 0.599, "300 K": 0.647, "400 K": 0.711, "500 K": 0.748, "600 K": 0.77}, "notes_on_the_results": {"cautions": ["In this cell, some interpolated modes away from Γ are imaginary, and are left out."]}}, "dielectric_response": {"method": "Perturbation theory in r²SCAN+rVV10 by our DFT code, on a shifted 2×2×2 mesh, with the ions' part from the harmonic modes at Γ. One soft mode can dominate that part in a cell.", "known_error": "These weren't themselves checked against measurements. In 356 oxide cells both constants were a median 2% above those of a method in VASP, whose static constant erred by about 25% against measured oxides. That one was 1.6 to 1.8 times too high for five of nine films with much La or Zr, and only 0.4 to 0.6 of the four highest measured constants, those of Nb₂O₅, SrTa₂O₆, LaLuO₃ and a bismuth borate.", "electronic_dielectric_constant": 4.61, "static_dielectric_constant": 21.3, "mean_born_charges_e": {"Bi": 4.27, "Nb": 6.02, "O": -2.52, "Ta": 6.12, "Ti": 5.16}}, "run_times": ["r²SCAN+rVV10 relaxation, perturbation theory with a field and Allen–Feldman sums in our DFT code (101 atoms): 725 s on 16 vCPUs (AMD EPYC)."]}